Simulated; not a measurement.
{"material": "amorphous Zn₄₂Ge₂₅In₁₇Al₁₆ oxide", "family": "amorphous oxide semiconductors", "design": {"base": "Zn", "second": "Ge", "second_percent": 25, "third": "In", "third_percent": 17, "fourth": "Al", "fourth_percent": 16}, "nominal_atomic_percent": {"Al": 6.63, "Ge": 10.35, "In": 7.04, "O": 58.59, "Zn": 17.39}, "method": "One cell of this glass, which learned potentials quenched from the melt and DFT then relaxed. One cell's values scatter about the glass's. Springs kept the hot anions from pairing. So fast a quench leaves more disorder than a real glass has, and the composition may really crystallise or unmix. VASP then calculated the cells in r²SCAN+rVV10 at one k-point, without spin. A cell counts as relaxed if no force is over 0.15 eV/Å. A learned potential proposes how the ions follow a strain or a field, and directions in which it slides are pinned. That can leave one cell's modulus a fifth too high. The moduli are Voigt's averages, an upper bound. Neighbours are counted within 1.32 times the cation's usual distance to its three nearest anions, and their means are over the cations. The mean bond length averages each kind of bond's median. The formation energy is from the elements' crystals and molecules, whose runs had their own cutoff and k-meshes, with no correction. The electrons' responses are plain r²SCAN's. The spectrum is of independent electrons on a finer mesh, with the empty bands raised by HSE06's shift. Tauc's line is fitted where α is 30,000 to 200,000 per cm, and no gap is given where it ends well below the cells' lowest transitions. The index is at 633 nm, from ε∞ in a finite field, with that spectrum's dispersion.", "check_against_measurements": {"summary": "Against measurements on dense films and bulk glasses of oxides and oxynitrides, this method's mean error, and its root-mean-square error in a change, were: density 1% low and 5% (45 cases); Young's modulus 18% low and 21% (29 cases); index 1% high and 3% (34 cases); dielectric constant κ 3% low and 37% (76 cases); Tauc gap 13% low and 23% (31 cases, and 1 with no value). Over amorphous materials of all sorts, they were 1% high and 2% for 50 bond lengths, and 1% high and 13% for 53 coordination numbers. No formation energy or thermal conductivity was compared.", "properties": {"density": {"bar": "met", "least_change_taken_as_resolved": "12%"}, "Young's modulus": {"bar": "missed, with an error in a change of 21% (23% among films), against a bar of 11% and 64% for predicting no change", "least_change_taken_as_resolved": "26%"}, "refractive index": {"bar": "missed, with an error in a change of 4.1% among films, against a bar of 3.5% and 19% for predicting no change", "least_change_taken_as_resolved": "7%"}, "dielectric constant κ": {"bar": "missed, with an error in a change of 37% (45% among films), against a bar of 15% and 90% for predicting no change", "least_change_taken_as_resolved": "57%"}, "mean bond length": {"bar": "missed, with an error in a change of 2.7% among films, against a bar of 2% and 22% for predicting no change", "least_change_taken_as_resolved": "4%"}, "mean coordination number": {"bar": "missed, with an error in a change of 13% (15% among films), against a bar of 10% and 69% for predicting no change", "least_change_taken_as_resolved": "17%"}}}, "atoms_in_the_cell": {"Al": 6, "Ge": 10, "In": 8, "O": 59, "Zn": 18}, "density_g_per_cm3": 5.227, "youngs_modulus_gpa": 102.262, "mean_coordination": 4.762, "mean_bond_length_angstrom": 1.97, "formation_energy_ev_per_atom": -1.917, "static_dielectric_constant": 11.55, "refractive_index": 1.902, "bulk_modulus_gpa": 93.79, "shear_modulus_gpa": 38.786, "electronic_dielectric_constant": 3.498, "hse06_gap_between_levels_at_gamma_ev": 3.036, "failures": [], "structure_from_the_learned_potential": {"cubic_cell_side_angstrom": 10.767, "positions_angstrom": {"Al": [[7.459, 5.195, 8.853], [0.253, 3.185, 1.7], [3.985, 6.614, 2.465], [0.498, 10.647, 3.583], [2.129, 3.291, 10.491], [4.588, 9.7, 2.202]], "Ge": [[4.47, 5.616, 10.449], [8.055, 8.059, 10.006], [4.634, 5.324, 4.833], [7.6, 10.167, 5.649], [0.023, 9.534, 6.022], [4.69, 0.963, 7.628], [1.907, 4.253, 4.421], [5.948, 1.548, 2.139], [8.773, 6.671, 3.436], [2.84, 1.232, 1.521]], "In": [[6.809, 2.386, 5.434], [2.1, 2.628, 7.07], [10.406, 4.155, 8.949], [10.634, 5.769, 6.292], [5.276, 8.161, 8.087], [6.949, 0.027, 10.331], [3.464, 0.918, 4.649], [0.394, 7.75, 8.854]], "O": [[8.394, 3.879, 9.709], [4.235, 7.138, 9.656], [6.442, 8.95, 6.279], [7.585, 6.408, 10.356], [4.402, 10.204, 8.436], [6.581, 8.94, 9.527], [5.605, 4.602, 9.526], [10.711, 7.245, 0.052], [3.953, 5.324, 6.467], [6.697, 6.511, 7.73], [8.725, 0.987, 9.826], [4.254, 1.698, 2.642], [7.922, 0.872, 6.543], [8.653, 3.375, 5.103], [9.455, 2.527, 1.898], [5.088, 5.636, 1.35], [0.469, 4.253, 0.275], [4.517, 8.112, 1.579], [9.034, 9.1, 5.859], [6.796, 2.403, 3.327], [6.134, 1.326, 8.787], [4.059, 2.623, 8.033], [4.263, 9.896, 3.898], [2.953, 2.958, 5.128], [2.886, 4.916, 10.599], [0.449, 10.243, 7.608], [1.364, 2.045, 0.932], [3.577, 2.265, 0.138], [6.116, 4.473, 4.963], [6.539, 2.119, 0.585], [9.089, 8.255, 8.614], [0.671, 3.756, 5.852], [7.339, 10.569, 4.012], [1.401, 2.934, 8.947], [2.849, 0.656, 6.711], [10.603, 0.494, 5.119], [1.08, 5.794, 8.111], [3.494, 4.89, 3.537], [3.594, 8.203, 6.768], [6.933, 3.744, 7.418], [8.829, 6.383, 5.204], [3.324, 10.364, 1.119], [1.974, 8.909, 9.475], [6.087, 10.578, 1.641], [1.609, 5.98, 5.03], [7.537, 7.748, 2.808], [2.272, 6.922, 2.127], [5.253, 1.126, 5.928], [0.875, 4.017, 3.062], [9.865, 2.396, 7.754], [9.087, 5.433, 7.752], [0.437, 7.857, 6.676], [1.083, 9.223, 4.545], [1.911, 0.841, 3.135], [10.136, 10.089, 2.407], [4.788, 6.939, 4.096], [8.211, 5.251, 2.561], [10.325, 7.189, 2.89], [8.449, 9.166, 0.54]], "Zn": [[8.15, 7.609, 6.947], [7.761, 4.947, 6.057], [5.083, 4.251, 7.548], [4.751, 8.594, 5.189], [3.223, 8.527, 0.059], [2.535, 9.755, 7.832], [7.929, 2.228, 8.264], [2.5, 6.619, 6.906], [5.191, 2.658, 9.958], [8.5, 2.563, 0.298], [10.343, 8.577, 1.306], [8.164, 9.634, 2.575], [8.454, 3.476, 3.199], [10.002, 2.196, 5.822], [1.158, 5.995, 0.872], [1.289, 7.446, 3.734], [6.935, 6.285, 1.474], [10.115, 0.633, 8.573]]}}, "structure_relaxed_by_dft": {"cubic_cell_side_angstrom": 10.766, "positions_angstrom": {"Al": [[7.451, 5.197, 8.851], [0.244, 3.173, 1.695], [3.984, 6.604, 2.462], [0.501, 10.652, 3.586], [2.129, 3.278, 10.491], [4.609, 9.686, 2.202]], "Ge": [[4.468, 5.611, 10.447], [8.055, 8.058, 10.003], [4.624, 5.314, 4.833], [7.601, 10.169, 5.657], [0.029, 9.533, 6.024], [4.681, 0.961, 7.631], [1.903, 4.25, 4.414], [5.956, 1.555, 2.143], [8.773, 6.678, 3.432], [2.847, 1.224, 1.523]], "In": [[6.81, 2.386, 5.434], [2.111, 2.644, 7.072], [10.415, 4.164, 8.941], [10.626, 5.764, 6.279], [5.27, 8.161, 8.086], [6.952, 0.032, 10.326], [3.472, 0.916, 4.651], [0.391, 7.737, 8.858]], "O": [[8.409, 3.897, 9.705], [4.236, 7.138, 9.656], [6.439, 8.95, 6.284], [7.562, 6.409, 10.354], [4.395, 10.2, 8.457], [6.589, 8.947, 9.506], [5.609, 4.6, 9.523], [10.689, 7.229, 0.048], [3.927, 5.317, 6.465], [6.68, 6.503, 7.726], [8.732, 0.99, 9.831], [4.26, 1.702, 2.646], [7.929, 0.88, 6.552], [8.656, 3.382, 5.109], [9.448, 2.51, 1.907], [5.081, 5.617, 1.356], [0.462, 4.24, 0.27], [4.543, 8.094, 1.58], [9.037, 9.097, 5.857], [6.801, 2.417, 3.333], [6.132, 1.322, 8.784], [4.057, 2.634, 8.031], [4.268, 9.895, 3.895], [2.962, 2.954, 5.12], [2.885, 4.899, 10.601], [0.45, 10.242, 7.617], [1.365, 2.041, 0.936], [3.58, 2.249, 0.136], [6.112, 4.467, 4.978], [6.546, 2.124, 0.585], [9.094, 8.251, 8.61], [0.676, 3.753, 5.843], [7.343, 10.586, 4.016], [1.398, 2.912, 8.949], [2.851, 0.662, 6.715], [10.599, 0.494, 5.122], [1.066, 5.772, 8.106], [3.483, 4.893, 3.525], [3.597, 8.211, 6.765], [6.933, 3.742, 7.425], [8.829, 6.385, 5.202], [3.33, 10.344, 1.126], [1.97, 8.888, 9.486], [6.094, 10.58, 1.64], [1.598, 5.981, 5.016], [7.53, 7.764, 2.818], [2.277, 6.935, 2.104], [5.26, 1.116, 5.929], [0.866, 4.014, 3.051], [9.866, 2.414, 7.755], [9.077, 5.456, 7.748], [0.449, 7.851, 6.68], [1.086, 9.225, 4.541], [1.919, 0.837, 3.136], [10.141, 10.088, 2.405], [4.788, 6.931, 4.093], [8.203, 5.261, 2.551], [10.333, 7.185, 2.882], [8.45, 9.17, 0.539]], "Zn": [[8.152, 7.602, 6.945], [7.758, 4.953, 6.068], [5.082, 4.262, 7.543], [4.757, 8.586, 5.182], [3.224, 8.527, 0.074], [2.526, 9.766, 7.85], [7.928, 2.225, 8.27], [2.484, 6.641, 6.895], [5.191, 2.661, 9.953], [8.496, 2.587, 0.298], [10.335, 8.574, 1.298], [8.171, 9.646, 2.576], [8.46, 3.494, 3.203], [9.997, 2.192, 5.825], [1.135, 5.983, 0.888], [1.303, 7.458, 3.722], [6.913, 6.31, 1.479], [10.136, 0.659, 8.584]]}}, "run_times": ["melt and quench on the learned potential PET-MAD-S 1.6 (with VASP's single points, to correct its pressure), 6 runs (99 to 104 atoms): 2,093 to 5,571 s each on 16 vCPUs (AMD EPYC, Intel Xeon).", "r²SCAN+rVV10 relaxation in VASP, 6 runs (99 to 104 atoms): 675 to 2,714 s each on 16 vCPUs (AMD EPYC, Intel Xeon).", "r²SCAN response to a field in VASP, 4 runs (99 to 104 atoms): 1,476 to 3,103 s each on 16 vCPUs (AMD EPYC, Intel Xeon).", "r²SCAN+rVV10 force constants in VASP, 4 runs (99 to 104 atoms): 1,589 to 1,900 s each on 16 vCPUs (AMD EPYC, Intel Xeon).", "r²SCAN+rVV10 elastic constants in VASP, 6 runs (99 to 104 atoms): 2,066 to 5,573 s each on 16 vCPUs (AMD EPYC, Intel Xeon).", "HSE06 levels in VASP, 4 runs (99 to 104 atoms): 231 to 422 s each on 16 vCPUs (AMD EPYC).", "r²SCAN optical spectrum in VASP, 4 runs (99 to 104 atoms): 1,080 to 2,707 s each on 16 vCPUs (AMD EPYC, Intel Xeon)."]}